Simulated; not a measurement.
{"formula": "LuNiBi", "space_group": "F-43m", "property": "infrared spectrum", "method": {"name": "r²SCAN, from the harmonic vibrations at Γ and the Born charges", "program": "dft", "known_error": "In our tests of r²SCAN on 200 measured infrared and Raman lines of 41 crystals, half of the frequencies were within 1.6% and nine in ten within 7%, soft ones worst, but no intensity was compared with a measurement."}, "notes": ["By symmetry, the optical modes are 2T2, seen in both Raman and infrared spectra.", "Only a few kinds of bond are examined in naming a mode's motion, so it may also stretch others.", "The lines are at their harmonic, transverse frequencies. Stability away from Γ wasn't calculated. Intensities are areas, averaged over directions and for a mole of the formula as it's written. A relative one has the largest as 100. Only the main shares of the kinetic energy are given.", "The values leave out spin–orbit coupling.", "The remaining notes are on the crystal's structure and ground state.", "Without spin–orbit coupling, the gap in r²SCAN of a compound of Pb, Bi or Po can be far wider than the real one, as it is in PbTe and Bi₂Te₃."], "caution": "Some of these results are doubtful; see the notes after them.", "structure": {"cell": {"a": 6.352}, "sites": [["Lu", "4a", 0, 0, 0], ["Ni", "4c", 0.25, 0.25, 0.25], ["Bi", "4b", 0.5, 0.5, 0.5]], "relaxed_in": "r²SCAN", "starting_structure": "a calculated one from the Materials Project"}, "values": {"infrared_active_lines": 2, "strongest_line_cm-1": null}, "ground_state": {"method": "r²SCAN", "program": "dft", "energy_above_hull_meV_per_atom": 0, "magnetic_order": "none"}, "notes_on_the_results": {"notes": ["In r²SCAN the gap is only 0.21 eV, under the 0.3 eV that we ask of an infrared spectrum. So the spectrum's numbers are only as calculated, and none but the number of lines counts as a value.", "The Born charges, as means over directions and each element's atoms, are 2.19 for Lu, −2.17 for Ni and −0.03 for Bi. A flat surface's strongest phonon polariton, at which the permittivity is −1, lies at 186 cm⁻¹."]}, "run_times": {"this_property": ["r²SCAN DFPT Γ-point phonons, permittivity and Born charges with their ground state (3 atoms, 9×9×9 k-mesh, further k-points of its own for the field's response): 44 s on 4 vCPUs (AMD EPYC)."]}}